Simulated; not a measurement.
{"material": "amorphous Ge₃₇As₂₃Se₄₀", "family": "selector and phase-change alloys", "design": {"base": "Ge", "second": "Se", "second_percent": 40, "third": "As", "third_percent": 23, "fourth": null, "fourth_percent": 0}, "nominal_atomic_percent": {"As": 23.0, "Ge": 37.0, "Se": 40.0}, "method": "One cell of this glass, which learned potentials quenched from the melt and DFT then relaxed. One cell's values scatter about the glass's. The melts were cooled under a load, which was chosen to bring six trial glasses near their measured densities. So fast a quench leaves more disorder than a real glass has, and the composition may really crystallise or unmix. VASP then calculated the cells in r²SCAN+rVV10 at one k-point, without spin. A cell counts as relaxed if no force is over 0.15 eV/Å. A learned potential proposes how the ions follow a strain or a field, and directions in which it slides are pinned. That can leave one cell's modulus a fifth too high. The moduli are Voigt's averages, an upper bound. Neighbours are counted within 0.4 Å of the sum of their covalent radii but not across four-membered rings, and their means are over the atoms. The mean bond length averages each kind of bond's median. The formation energy is from the elements' crystals and molecules, whose runs had their own cutoff and k-meshes, with no correction. The electrons' responses are plain r²SCAN's. The spectrum is of independent electrons on a finer mesh, with the empty bands raised by HSE06's shift. Tauc's line is fitted where α is 100,000 to 400,000 per cm. The index is at 1550 nm, from that spectrum alone. The index leaves out the defects' absorption, below the Tauc gap or under 0.25 eV in r²SCAN. A nearly gapless cell's index can be a fifth from the others'.", "check_against_measurements": {"summary": "Against measurements on chalcogenide films and glasses, this method's mean error, and its root-mean-square error in a change, were: density 3% low and 4% (32 cases, and 1 with no value); Young's modulus 14% low and 20% (32 cases); index 7% high and 11% (18 cases); dielectric constant κ 4% high and 24% (8 cases, and 2 with no value); Tauc gap 22% low and 29% (27 cases). Over amorphous materials of all sorts, they were 1% high and 2% for 50 bond lengths, and 1% high and 13% for 53 coordination numbers. Between like materials the Tauc gap did no better than predicting no change. There were too few cases to judge dielectric constant κ. No formation energy or thermal conductivity was compared.", "properties": {"density": {"bar": "met", "least_change_taken_as_resolved": "10%"}, "Young's modulus": {"bar": "missed, with an error in a change of 20%, against a bar of 13% and 44% for predicting no change", "least_change_taken_as_resolved": "22%"}, "refractive index": {"bar": "missed, with an error in a change of 11%, against a bar of 3.5% and 22% for predicting no change", "least_change_taken_as_resolved": "13%"}, "mean bond length": {"bar": "missed, with an error in a change of 2.7% among films, against a bar of 2% and 22% for predicting no change", "least_change_taken_as_resolved": "4%"}, "mean coordination number": {"bar": "missed, with an error in a change of 13% (15% among films), against a bar of 10% and 69% for predicting no change", "least_change_taken_as_resolved": "17%"}}, "failed": {"Tauc gap, between like materials": "an error in a change of 29%, against a bar of 9% and 24% for predicting no change"}}, "atoms_in_the_cell": {"As": 22, "Ge": 36, "Se": 39}, "density_g_per_cm3": 4.756, "youngs_modulus_gpa": 33.456, "mean_coordination": 2.969, "mean_bond_length_angstrom": 2.451, "formation_energy_ev_per_atom": -0.073, "static_dielectric_constant": 15.111, "refractive_index": 3.399, "tauc_gap_ev": 1.012, "bulk_modulus_gpa": 23.298, "shear_modulus_gpa": 13.269, "electronic_dielectric_constant": 10.122, "hse06_gap_between_levels_at_gamma_ev": 1.018, "failures": [], "structure_from_the_learned_potential": {"cubic_cell_side_angstrom": 13.629, "positions_angstrom": {"As": [[13.601, 11.82, 2.96], [11.637, 4.79, 2.625], [5.503, 3.99, 3.364], [3.338, 9.09, 10.64], [4.679, 13.217, 10.602], [10.446, 11.688, 4.982], [5.947, 6.284, 7.797], [10.156, 3.437, 5.649], [12.64, 6.477, 4.148], [7.807, 4.872, 6.961], [2.569, 6.134, 6.325], [5.902, 6.386, 3.551], [11.348, 10.642, 2.895], [11.663, 9.961, 6.32], [1.104, 11.826, 8.364], [3.505, 1.295, 11.955], [12.682, 12.376, 9.575], [6.702, 3.682, 10.171], [9.317, 4.178, 3.462], [9.496, 1.707, 9.452], [9.607, 0.982, 2.779], [5.642, 2.039, 8.669]], "Ge": [[1.382, 10.694, 1.162], [5.266, 2.974, 11.979], [2.3, 2.08, 9.965], [10.681, 12.698, 1.726], [13.041, 12.286, 12.193], [1.522, 5.93, 4.067], [11.135, 10.707, 8.617], [4.897, 1.261, 5.511], [11.903, 5.118, 6.127], [4.775, 4.311, 8.692], [4.826, 6.829, 5.67], [8.253, 8.933, 9.887], [13.414, 6.098, 11.253], [12.88, 4.051, 9.764], [4.958, 10.616, 0.258], [13.33, 2.673, 1.483], [9.888, 8.349, 6.529], [11.092, 0.232, 8.42], [1.196, 8.437, 13.6], [11.271, 1.509, 4.688], [1.728, 0.773, 3.85], [12.222, 6.064, 0.621], [3.695, 11.291, 11.819], [8.232, 10.975, 12.966], [2.101, 8.444, 7.051], [9.432, 4.298, 11.979], [6.034, 4.247, 1.002], [8.01, 5.87, 4.661], [3.23, 9.245, 3.86], [8.956, 1.034, 12.034], [7.87, 13.486, 4.196], [7.351, 7.579, 13.202], [2.97, 13.523, 8.783], [1.171, 9.914, 9.958], [3.008, 3.917, 3.361], [6.7, 2.598, 6.561]], "Se": [[13.301, 9.786, 11.847], [1.879, 12.407, 13.092], [0.003, 1.913, 10.583], [2.839, 2.553, 5.412], [9.114, 9.0, 0.25], [3.541, 11.135, 2.313], [10.208, 12.366, 12.891], [7.112, 10.809, 10.885], [7.311, 6.984, 10.882], [12.783, 8.248, 1.295], [5.138, 9.223, 5.224], [0.522, 4.955, 13.433], [5.212, 8.268, 0.375], [12.409, 0.313, 6.42], [11.005, 6.298, 12.202], [1.38, 9.853, 5.198], [6.728, 12.112, 0.76], [8.164, 11.12, 4.346], [4.057, 12.971, 6.685], [10.617, 2.459, 13.124], [9.29, 7.871, 4.32], [3.959, 9.513, 8.315], [5.629, 0.318, 3.434], [6.653, 2.138, 0.146], [9.338, 12.204, 8.343], [12.913, 13.539, 1.318], [2.688, 4.462, 9.817], [2.706, 7.36, 2.497], [7.787, 9.039, 7.553], [13.438, 2.403, 4.009], [8.23, 0.783, 6.374], [13.628, 4.149, 7.449], [4.388, 4.935, 13.084], [0.274, 8.216, 8.535], [8.014, 5.669, 0.846], [2.364, 2.192, 1.76], [10.727, 6.501, 7.725], [10.458, 3.88, 9.582], [10.574, 9.066, 10.264]]}}, "structure_relaxed_by_dft": {"cubic_cell_side_angstrom": 13.687, "positions_angstrom": {"As": [[13.625, 12.466, 2.776], [11.805, 4.893, 2.734], [5.773, 3.791, 3.364], [3.399, 9.159, 10.591], [4.669, 13.281, 10.741], [10.695, 11.913, 5.284], [5.945, 6.3, 7.762], [10.248, 3.472, 5.602], [12.687, 6.661, 4.305], [7.831, 4.875, 6.937], [2.473, 6.288, 6.32], [5.858, 6.223, 3.541], [11.79, 10.855, 3.286], [11.749, 10.018, 6.497], [1.116, 11.919, 8.484], [3.564, 1.328, 12.105], [12.768, 12.43, 9.75], [6.725, 3.741, 10.25], [9.491, 4.207, 3.377], [9.616, 1.723, 9.402], [9.918, 0.716, 2.835], [5.626, 2.087, 8.754]], "Ge": [[1.257, 10.928, 1.236], [5.369, 2.974, 12.104], [2.282, 2.106, 10.126], [9.77, 11.929, 2.16], [12.856, 12.036, 12.357], [1.396, 5.759, 4.122], [11.188, 10.739, 8.792], [4.891, 1.349, 5.577], [11.934, 5.196, 6.16], [4.791, 4.36, 8.782], [4.766, 6.757, 5.633], [8.233, 8.963, 9.876], [13.299, 6.302, 11.24], [12.919, 4.117, 9.81], [4.884, 10.657, 0.192], [0.429, 2.212, 1.326], [9.94, 8.404, 6.538], [11.25, 0.255, 8.485], [1.192, 8.505, 0.237], [11.451, 1.544, 4.681], [1.613, 0.611, 4.368], [12.247, 6.195, 0.67], [3.576, 11.357, 11.858], [8.168, 11.184, 12.751], [2.186, 8.626, 6.964], [9.473, 4.222, 12.091], [6.246, 4.251, 1.062], [8.054, 5.859, 4.594], [3.222, 9.284, 3.78], [9.058, 1.058, 11.923], [8.001, 0.069, 4.282], [7.341, 7.718, 13.218], [2.974, 13.635, 8.899], [1.174, 9.91, 9.984], [3.174, 3.608, 2.924], [6.732, 2.61, 6.642]], "Se": [[13.375, 9.575, 11.838], [1.73, 12.47, 13.041], [13.666, 1.966, 10.726], [2.983, 2.766, 5.349], [9.029, 9.255, 0.153], [3.551, 11.214, 2.252], [10.096, 12.513, 12.51], [6.928, 10.78, 10.755], [7.339, 7.006, 10.921], [12.653, 8.458, 1.271], [5.167, 9.148, 5.109], [0.578, 5.375, 13.375], [5.167, 8.305, 0.345], [12.621, 0.375, 6.505], [10.955, 6.318, 12.317], [1.495, 10.119, 5.167], [6.637, 12.186, 0.628], [8.413, 11.325, 4.368], [4.116, 13.104, 6.821], [10.776, 2.406, 13.06], [9.319, 7.92, 4.325], [4.018, 9.671, 8.317], [5.694, 0.217, 3.611], [6.914, 2.204, 0.09], [9.449, 12.304, 8.433], [12.658, 0.188, 1.106], [2.653, 4.47, 9.842], [2.554, 7.381, 2.532], [7.818, 9.046, 7.532], [13.565, 2.436, 3.869], [8.287, 0.812, 6.517], [13.62, 4.12, 7.455], [4.427, 4.845, 13.316], [0.341, 8.306, 8.426], [8.078, 5.868, 0.86], [2.609, 1.105, 2.093], [10.698, 6.539, 7.773], [10.465, 3.951, 9.627], [10.523, 9.103, 10.407]]}}, "run_times": ["melt and quench on a learned NEP in LAMMPS, and an anneal on PET-MAD-S 1.6, 6 runs (97 to 103 atoms): 826 to 1,262 s each on 4 vCPUs (AMD EPYC, Intel Xeon).", "r²SCAN+rVV10 relaxation in VASP, 6 runs (97 to 103 atoms): 461 to 1,266 s each on 16 vCPUs (AMD EPYC, Intel Xeon).", "r²SCAN response to a field in VASP, 4 runs (97 to 103 atoms): 1,868 to 2,882 s each on 16 vCPUs (AMD EPYC).", "r²SCAN+rVV10 force constants in VASP, 4 runs (97 to 103 atoms): 585 to 840 s each on 16 vCPUs (AMD EPYC, Intel Xeon).", "r²SCAN+rVV10 elastic constants in VASP, 6 runs (97 to 103 atoms): 530 to 1,184 s each on 16 vCPUs (AMD EPYC, Intel Xeon).", "HSE06 levels in VASP, 4 runs (97 to 103 atoms): 124 to 215 s each on 16 vCPUs (AMD EPYC, Intel Xeon).", "r²SCAN optical spectrum in VASP, 4 runs (97 to 103 atoms): 336 to 531 s each on 16 vCPUs (AMD EPYC, Intel Xeon)."]}